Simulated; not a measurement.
{"formula": "FeNbO4", "space_group": "C2/m", "property": "Raman spectrum", "method": {"name": "harmonic modes at Γ, from force constants by displacements in r²SCAN+U, and Raman tensors by perturbation theory in PBEsol, with Placzek's formula for a powder's areas at 532 nm and 300 K, off resonance", "program": "The DFT code, with our own scripts for the modes, their symmetries and their areas", "known_error": "In our tests on 11 magnets with a gap, ten of them with a U, half of 62 measured Raman lines were met within 1.2%, and nine in ten within 3.8%."}, "notes": ["Strongest means of largest area. Widths aren't calculated, and a narrow line may stand taller.", "At third order the DFT code takes a magnet only in a GGA without a U, whose gap is usually far too narrow, and the response may then be several times too large. So the lines' areas, the permittivity and any longitudinal frequency are unsettled, and nothing that rests on them counts as a value.", "Only a few kinds of bond are examined in naming a mode's motion, so it may also stretch others.", "The magnetic order has less symmetry than the atoms, and the modes are averaged over its domains, so any splitting that it causes is left out.", "Scattering by magnons is left out.", "The remaining notes are on the crystal's structure and ground state.", "In our tests on oxides, the gap in r²SCAN with a U missed measured ones by 0.5 eV on average, and was about as often too wide as too narrow.", "r²SCAN+U can choose the wrong magnetic order, or give one to a crystal that really has none."], "caution": "Some of these results are doubtful; see the notes after them.", "structure": {"cell": {"a": 12.549, "b": 3.838, "c": 6.694, "beta": 107.55}, "sites": [["Fe", "4i", 0.1985, 0, 0.3103], ["Nb", "4i", 0.1032, 0, 0.7279], ["O", "4i", 0.054, 0, 0.3657], ["O", "4i", 0.137, 0, 0.0091], ["O", "4i", 0.2568, 0, 0.6472], ["O", "4i", 0.3651, 0, 0.2988]], "relaxed_in": "r²SCAN+U (U = 2.5 eV on Fe)", "starting_structure": "a calculated one from the Materials Project"}, "values": {"lines_allowed_by_symmetry": 18, "strongest_line_cm-1": null, "strongest_line_percent_of_area": null, "strongest_line_efficiency_1e-9_per_cm_per_sr": null, "total_efficiency_1e-9_per_cm_per_sr": null, "lines": [{"frequency_cm-1": 98, "symmetry": "Bg", "area_percent_of_strongest": null, "kinetic_energy_and_motion": "Nb 83%"}, {"frequency_cm-1": 131, "symmetry": "Ag", "area_percent_of_strongest": null, "kinetic_energy_and_motion": "Nb 59%, O 23%, Fe 19%"}, {"frequency_cm-1": 155, "symmetry": "Ag", "area_percent_of_strongest": null, "kinetic_energy_and_motion": "O 37%, Fe 36%, Nb 26%"}, {"frequency_cm-1": 175, "symmetry": "Ag", "area_percent_of_strongest": null, "kinetic_energy_and_motion": "O 54%, Fe 28%, Nb 18%"}, {"frequency_cm-1": 189, "symmetry": "Bg", "area_percent_of_strongest": null, "kinetic_energy_and_motion": "Fe 60%, O 33%"}, {"frequency_cm-1": 227, "symmetry": "Bg", "area_percent_of_strongest": null, "kinetic_energy_and_motion": "O 71%, Fe 27%"}, {"frequency_cm-1": 243, "symmetry": "Bg", "area_percent_of_strongest": null, "kinetic_energy_and_motion": "O 95%"}, {"frequency_cm-1": 276, "symmetry": "Ag", "area_percent_of_strongest": null, "kinetic_energy_and_motion": "O 61%, Fe 28%"}, {"frequency_cm-1": 308, "symmetry": "Ag", "area_percent_of_strongest": null, "kinetic_energy_and_motion": "Fe 50%, O 41%"}, {"frequency_cm-1": 335, "symmetry": "Ag", "area_percent_of_strongest": null, "kinetic_energy_and_motion": "O 57%, Nb 23%, Fe 20%"}, {"frequency_cm-1": 376, "symmetry": "Ag", "area_percent_of_strongest": null, "kinetic_energy_and_motion": "O 98%"}, {"frequency_cm-1": 420, "symmetry": "Ag", "area_percent_of_strongest": null, "kinetic_energy_and_motion": "O 63%, Nb 29%"}, {"frequency_cm-1": 450, "symmetry": "Ag", "area_percent_of_strongest": null, "kinetic_energy_and_motion": "O 97%"}, {"frequency_cm-1": 472, "symmetry": "Ag", "area_percent_of_strongest": null, "kinetic_energy_and_motion": "O 85%"}, {"frequency_cm-1": 491, "symmetry": "Bg", "area_percent_of_strongest": null, "kinetic_energy_and_motion": "O 93%; stretches Nb–O"}, {"frequency_cm-1": 645, "symmetry": "Bg", "area_percent_of_strongest": null, "kinetic_energy_and_motion": "O 98%; stretches Nb–O"}, {"frequency_cm-1": 720, "symmetry": "Ag", "area_percent_of_strongest": null, "kinetic_energy_and_motion": "O 89%; stretches Nb–O"}, {"frequency_cm-1": 868, "symmetry": "Ag", "area_percent_of_strongest": null, "kinetic_energy_and_motion": "O 94%; stretches Nb–O"}], "optical_modes_by_where_symmetry_allows_them": {"Raman": "12Ag + 6Bg", "infrared": "5Au + 10Bu"}, "mean_electronic_permittivity_in_PBEsol": null}, "ground_state": {"method": "r²SCAN+U", "program": "dft", "energy_above_hull_meV_per_atom": 0, "magnetic_order": "antiferromagnetic"}, "notes_on_the_results": {"notes": ["By the unsettled areas, the line of largest area, at 472 cm⁻¹ and of symmetry Ag, has an efficiency of 9474 × 10⁻⁹ per cm and steradian, and 19% of the area of all the lines. Together, they have 48584 × 10⁻⁹ per cm and steradian.", "In the vibration at 472 cm⁻¹, with the largest move of an atom taken as 0.1 Å, the first-order changes of length include −0.01 to +0.09 Å for Nb–O (1.80 to 2.15 Å long, and changing most at 2.15) and −0.05 to +0.07 Å for Fe–O (1.93 to 2.15 Å long, and changing most at 1.96).", "For the three strongest lines by the unsettled areas, the sites with at least 15% of the kinetic energy are: O1 (39%) and O3 (36%) in the Ag line at 472 cm⁻¹; Fe (50%) and O4 (25%) in the Ag line at 308 cm⁻¹; Nb (29%), O4 (26%) and O1 (19%) in the Ag line at 420 cm⁻¹. An element's sites are numbered in the structure's order.", "With a least direct gap of only 0.88 eV in PBEsol, the Raman strengths are rough, and in our test a gap of 1.2 eV gave ZnO the wrong strongest line. They grow fast as a gap narrows, so any error in the gap shows in them, and a laser of 2.33 eV that is near the real gap, or above it, gives other strengths, by resonance.", "A separate calculation of its harmonic spectrum, by frozen waves, found no imaginary mode at its own wavevectors."]}, "run_times": {"this_property": ["r²SCAN+U finite-difference Γ-point phonons with their ground state (24 atoms, 48 k-points, spin-polarised): 32 min on 16 vCPUs (AMD EPYC).", "PBEsol single point, 2 runs (24 atoms, spin-polarised): 8 s (36 k-points) and 18 s (144 k-points) on 16 vCPUs (AMD EPYC).", "PBEsol DFPT Raman tensors and χ⁽²⁾ with their ground state (24 atoms, 48 k-points, 6×6×6 k-mesh for the field's response in a reduced basis, spin-polarised): 92 min on 32 vCPUs (AMD EPYC).", "PBEsol single point with band energies, 2 runs (24 atoms, 144 k-points, spin-polarised): 24 s (bands at 30 k-points) and 33 s (bands at 197 k-points) on 16 vCPUs (AMD EPYC).", "Together these used 58 vCPU-hours."]}}